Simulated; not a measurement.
{"what": "Decomposition of MoO2Br2 in the gas", "formula": "MoO2Br2", "about": "The first step by which one uncharged molecule falls into two, in the gas, which competes with atomic layer deposition. Routes of several steps, chains of radicals, reactions between molecules and those on surfaces weren't searched, and any of them can be far faster. The molecule is a precursor, a co-reactant or a possible by-product of a cycle that deposits a conductor, and may never have been made. Formulas show which atoms are joined, and no multiple bonds.", "method": {"program": "The DFT code, in Gaussian basis sets, with all electrons and scalar relativity (X2C), but for the values that are marked as in plane waves.", "search": "The learned potential OrbMol-v2 searched each species' shapes, conformers and spins. It also ranked the breaking of every bond outside a ring, and the usual eliminations, in which an atom or group moves through a ring of up to six to another that then leaves. It sought the saddles of up to six with low products. DFT followed the loss of each ligand from a metal, and what the potential found likeliest of the rest. Retro-ene steps, those that break two bonds of a ring, and most within one alkyl group weren't searched.", "structures": "The lowest few forms of each low spin, and the saddles, were relaxed in PBE0-D3(BJ), which also gave the harmonic vibrations. That used x2c-TZVPPall on C and H, and the energies' basis on other atoms.", "energies": "Single points on those structures, each with a search for lower electronic states, in x2c-TZVPPall (quadruple zeta from K on) with added diffuse functions, and with no counterpoise correction. Open shells are unrestricted, and so is a singlet where that lowers it. Each species has the spin that is lowest in ωB97M-V, which is the main method, and a saddle has the molecule's. ωB97M(2) is a double hybrid, which can fail badly for a partly filled d shell.", "CCSD(T)": "On restricted Hartree–Fock orbitals, in x2c-TZVPPall, plus MP2's change on going to x2c-QZVPPall with added diffuse functions. Hf to Hg instead have cc-pwCVTZ-PP and cc-pwCVQZ-PP, with core potentials. The valence is correlated, with any shells just under it. It isn't extrapolated to a complete basis.", "plane_waves": "Four functionals that are used on metals' surfaces are shown for comparison, and enter no rate. They are PAW single points on the same structures and spins, with 10 Å or more between periodic images, and cutoffs centred on 510 or 570 eV. RPBE has no dispersion, and optB88-vdW is close kin to rev-vdW-DF2, so their agreement shows little.", "thermal_terms": "An ideal gas of rigid rotors with unscaled harmonic vibrations, in one conformer. The entropy of modes under about 100 cm⁻¹ is damped by Grimme's formula. All the methods share these terms, and the spin–orbit shift.", "charges_and_bond_orders": "Intrinsic charges come from the DFT code's own form of intrinsic atomic orbitals, and bond orders are Wiberg–Mayer indices in similar orbitals.", "rates": "A channel with a saddle has transition-state theory's rate, with no tunnelling. One without is a rough ceiling, as no path was calculated: the equilibrium constant, times the rate at which its products would rejoin at every collision of hard spheres 5 Å across. That ceiling and kT/h cap every channel. A barrier to rejoining, a change of spin or the need to line up can make the real rate lower by powers of ten. Each is then slowed to 100 Pa of N2 by Lindemann and Hinshelwood's formula, with strong collisions and harmonic states. They're forward rates alone, and an error of 10 kJ/mol changes one 8-fold at 300 °C. The shared entropies' error can be tenfold too, and isn't in the spread."}, "check_against_measurements": "On 30 measured transition metals' bond enthalpies (nearly all to F, Cl or methyl, and none of them to Zr or Hf), ωB97M-V is off by a mean of 18 kJ/mol (4.8%), and passes the marks that were set beforehand. On 19 measured enthalpies of splitting dimers (halides of Li, Na, K, Al, Ga, In, Sn and Fe, and Al2Me6), ωB97M-V is off by a mean of 5 kJ/mol (3.1%), and passes the marks that were set beforehand. Its cases on iron's chlorides hadn't all given a value. Those had too few cases like this molecule's fastest channel to check it. Against 5 measured rates of silanes' and aluminium alkyls' eliminations at high pressure, the rates were off by a mean factor of 18.1 in ωB97M-V, 19.8 in PBE0-D3(BJ) and 86.0 in r²SCAN-D4. As free-energy barriers, in ωB97M-V, 8 differences between them of over 0.2 eV (0.68 on average) were 29% off, and 100% had the right sign. So ωB97M-V missed our pass mark (tenfold, with differences under 50% off and 85% right in sign). No transition metal's rate was checked, nor the slowing at low pressure.", "searched": {"starts_of_the_molecule": 20, "channels_ranked_by_the_learned_potential": 4, "saddles_sought": 0, "saddles_that_it_found": 0}, "doubts": ["Some of these results are doubtful; see the notes after them."], "channels": [{"reaction": "MoO2Br2 → MoO2Br + Br", "how": "a ligand leaves the metal", "products_less_the_molecule": {"enthalpy_at_298_K_kJ_per_mol": {"ωB97M-V": 329.2, "PBE0-D3(BJ)": 350.4, "r²SCAN-D4": 367.2, "ωB97M(2)": 354.9, "CCSD(T)": 346.5}, "agreement": "They agree on its sign, and span 38 kJ/mol, or 12% of ωB97M-V's.", "the_same_in_plane_waves": {"rev-vdW-DF2": 369.6, "r²SCAN+rVV10": 370.4, "optB88-vdW": 366.0, "RPBE": 337.4}, "spin–orbit_shift_within_those_kJ_per_mol (self-consistent two-component PBE0's)": -15.5, "PBE0-D3(BJ)_entropy_at_298_K_and_1_bar_J_per_mol_K": 148}, "ceiling_on_the_forward_rate_at_300_°C": {"log10_per_s_in_100_Pa_of_N2": {"ωB97M-V": -14.4, "PBE0-D3(BJ)": -16.1, "r²SCAN-D4": -17.5, "ωB97M(2)": -16.5, "CCSD(T)": -15.8}, "in_ωB97M-V": {"at_high_pressure": {"log10_per_s": -12.6, "Arrhenius_energy_kJ_per_mol": 327, "log10_of_the_prefactor_per_s": 17.3}, "log10_of_the_share_of_10_Pa_of_this_reactant_that_this_step_alone_would_split_at_equilibrium": -9.1}}}, {"reaction": "MoO2Br2 → MoOBr2 + O", "how": "a ligand leaves the metal", "products_less_the_molecule": {"enthalpy_at_298_K_kJ_per_mol": {"ωB97M-V": 557.5, "PBE0-D3(BJ)": 568.6, "r²SCAN-D4": 622.3, "ωB97M(2)": 607.1, "CCSD(T)": 587.4}, "agreement": "They agree on its sign, and span 65 kJ/mol, or 12% of ωB97M-V's.", "the_same_in_plane_waves": {"rev-vdW-DF2": 672.8, "r²SCAN+rVV10": 627.0, "optB88-vdW": 661.6, "RPBE": 621.6}, "spin–orbit_shift_within_those_kJ_per_mol (self-consistent two-component PBE0's)": -1.1, "PBE0-D3(BJ)_entropy_at_298_K_and_1_bar_J_per_mol_K": 159}, "ceiling_on_the_forward_rate_at_300_°C": {"log10_per_s_in_100_Pa_of_N2": {"ωB97M-V": -33.3, "PBE0-D3(BJ)": -34.3, "r²SCAN-D4": -38.9, "ωB97M(2)": -37.6, "CCSD(T)": -35.9}, "in_ωB97M-V": {"at_high_pressure": {"log10_per_s": -32.6, "Arrhenius_energy_kJ_per_mol": 555, "log10_of_the_prefactor_per_s": 18.0}, "log10_of_the_share_of_10_Pa_of_this_reactant_that_this_step_alone_would_split_at_equilibrium": -19.3}}}], "oligomers": {"Mo2O4Br4 → 2 MoO2Br2": {"enthalpy_at_298_K_kJ_per_mol": {"ωB97M-V": 22.7, "PBE0-D3(BJ)": 25.1, "r²SCAN-D4": 23.5, "ωB97M(2)": 25.2, "CCSD(T)": 28.1}, "agreement": "They agree on its sign, and span 5 kJ/mol, or 24% of ωB97M-V's.", "the_same_in_plane_waves": {"rev-vdW-DF2": 16.6, "r²SCAN+rVV10": 26.0, "optB88-vdW": 22.8, "RPBE": -19.2}, "spin–orbit_shift_within_those_kJ_per_mol (self-consistent two-component PBE0's)": 0.1, "PBE0-D3(BJ)_entropy_at_298_K_and_1_bar_J_per_mol_K": 174}, "log10_of_the_share_of_formula_units_that_are_single_in_10_Pa": {"100 °C": {"ωB97M-V": 0.0, "PBE0-D3(BJ)": 0.0, "r²SCAN-D4": 0.0, "ωB97M(2)": 0.0, "CCSD(T)": 0.0}, "200 °C": {"ωB97M-V": 0.0, "PBE0-D3(BJ)": 0.0, "r²SCAN-D4": 0.0, "ωB97M(2)": 0.0, "CCSD(T)": 0.0}, "300 °C": {"ωB97M-V": 0.0, "PBE0-D3(BJ)": 0.0, "r²SCAN-D4": 0.0, "ωB97M(2)": 0.0, "CCSD(T)": 0.0}, "400 °C": {"ωB97M-V": 0.0, "PBE0-D3(BJ)": 0.0, "r²SCAN-D4": 0.0, "ωB97M(2)": 0.0, "CCSD(T)": 0.0}}}, "these_channels_together": {"conditions": "10 Pa of the vapour in 100 Pa of N2. In ωB97M-V at 300 °C the fastest is MoO2Br2 → MoO2Br + Br, which has only a ceiling. Each channel is weighted by the share of the formula units that are in its reactant.", "fastest_of_them_at_300_°C": "the same in every method", "log10_of_the_ceiling_on_the_forward_rate_per_s": {"100 °C": {"ωB97M-V": -29.5, "PBE0-D3(BJ)": -32.3, "r²SCAN-D4": -34.6, "ωB97M(2)": -32.9, "CCSD(T)": -31.8}, "200 °C": {"ωB97M-V": -20.3, "PBE0-D3(BJ)": -22.4, "r²SCAN-D4": -24.1, "ωB97M(2)": -22.9, "CCSD(T)": -22.0}, "300 °C": {"ωB97M-V": -14.4, "PBE0-D3(BJ)": -16.1, "r²SCAN-D4": -17.5, "ωB97M(2)": -16.5, "CCSD(T)": -15.8}, "400 °C": {"ωB97M-V": -10.3, "PBE0-D3(BJ)": -11.7, "r²SCAN-D4": -12.9, "ωB97M(2)": -12.0, "CCSD(T)": -11.5}}, "spread_across_methods_in_powers_of_ten": {"100 °C": 5.0, "200 °C": 3.9, "300 °C": 3.1, "400 °C": 2.6}, "°C_at_which_the_ceiling_on_the_forward_rate_reaches_0.01_per_s": {"ωB97M-V": 800, "PBE0-D3(BJ)": "over 800", "r²SCAN-D4": "over 800", "ωB97M(2)": "over 800", "CCSD(T)": "over 800"}, "°C_at_which_MoO2Br2 → MoO2Br + Br_alone_would_split_1%_of_10_Pa_of_its_reactant_at_equilibrium": {"ωB97M-V": "over 800", "PBE0-D3(BJ)": "over 800", "r²SCAN-D4": "over 800", "ωB97M(2)": "over 800", "CCSD(T)": "over 800"}}, "species": [{"species": "MoO2Br2", "spin_in_ωB97M-V": "singlet", "in_PBE0-D3(BJ)": {"ligands": [{"ligand": "Br", "count": 2, "distances_Å": {"Mo–Br": [2.391]}, "summed_bond_order": 0.88, "intrinsic_charge_e": -0.29}, {"ligand": "O", "count": 2, "distances_Å": {"Mo–O": [1.661]}, "summed_bond_order": 1.88, "intrinsic_charge_e": -0.46}], "centre's_charge_e": {"intrinsic": 1.49, "Bader": 2.37}, "dipole_moment_D": 1.44, "highest_filled_level_eV": -9.21, "orbital_gap_eV": 5.38, "zero_point_energy_kJ_per_mol": 22.5, "entropy_at_298_K_J_per_mol_K": 359, "atoms_Å": "Mo 0.000 0.000 0.000; Br 2.390 0.021 0.076; Br -0.928 -1.226 1.832; O -0.503 -0.676 -1.431; O -0.571 1.559 0.028"}}, {"species": "Mo2O4Br4", "spin_in_ωB97M-V": "singlet", "in_PBE0-D3(BJ)": {"ligands": [{"ligand": "Br", "count": 4, "distances_Å": {"Mo–Br": [2.39]}, "summed_bond_order": 0.89, "intrinsic_charge_e": -0.27}, {"ligand": "O", "count": 2, "distances_Å": {"Mo–O": [1.673]}, "summed_bond_order": 1.79, "intrinsic_charge_e": -0.51}, {"ligand": "O", "count": 2, "distances_Å": {"Mo–O": [1.657]}, "summed_bond_order": 1.91, "intrinsic_charge_e": -0.43}], "distances_from_the_first_centre_to_the_others_Å": [3.921], "first_centre's_charge_e": {"intrinsic": 1.49, "Bader": 2.38}, "atoms_Å": "Mo 0.000 0.000 0.000; Br 1.039 -1.287 -1.725; Br -1.426 1.764 -0.753; O -0.803 -0.993 1.081; O 1.224 0.715 0.857; Mo -3.073 -2.420 -0.272; Br -1.629 -4.175 0.465; Br -4.120 -1.154 1.464; O -2.282 -1.412 -1.348; O -4.292 -3.141 -1.131"}}, {"species": "MoO2Br", "spin_in_ωB97M-V": "doublet", "spins_relaxed_in_DFT": ["doublet"], "in_PBE0-D3(BJ)": {"ligands": [{"ligand": "Br", "count": 1, "distances_Å": {"Mo–Br": [2.402]}, "summed_bond_order": 0.86, "intrinsic_charge_e": -0.36}, {"ligand": "O", "count": 2, "distances_Å": {"Mo–O": [1.671]}, "summed_bond_order": 1.92, "intrinsic_charge_e": -0.51}], "centre's_charge_e": {"intrinsic": 1.38, "Bader": 2.1}, "atoms_Å": "Mo 0.000 0.000 0.000; Br -0.988 2.188 0.081; O -0.290 -0.935 -1.354; O 1.576 -0.163 0.532"}}, {"species": "Br", "spin_in_ωB97M-V": "doublet"}, {"species": "MoOBr2", "spin_in_ωB97M-V": "triplet", "spins_relaxed_in_DFT": ["singlet", "triplet"], "other_low_spins'_electronic_energies_over_it_kJ_per_mol": {"broken-symmetry singlet": {"ωB97M-V": 26.4, "PBE0-D3(BJ)": 27.1, "r²SCAN-D4": 16.8, "ωB97M(2)": 27.9}}, "in_PBE0-D3(BJ)": {"ligands": [{"ligand": "Br", "count": 2, "distances_Å": {"Mo–Br": [2.412]}, "summed_bond_order": 0.88, "intrinsic_charge_e": -0.38}, {"ligand": "O", "count": 1, "distances_Å": {"Mo–O": [1.64]}, "summed_bond_order": 2.09, "intrinsic_charge_e": -0.41}], "centre's_charge_e": {"intrinsic": 1.18, "Bader": 1.78}, "atoms_Å": "Mo 0.000 0.000 0.000; Br 0.474 1.149 2.067; Br -2.271 -0.151 -0.800; O 1.222 -0.678 -0.859"}}, {"species": "O", "spin_in_ωB97M-V": "triplet", "other_low_spins'_electronic_energies_over_it_kJ_per_mol": {"broken-symmetry singlet": {"ωB97M-V": 85.8, "PBE0-D3(BJ)": 72.3, "r²SCAN-D4": 61.5, "ωB97M(2)": 87.5}}}], "relaxed_again_in_plane_waves": {"method": "From the same search, relaxed in rev-vdW-DF2 with the spin held, and with vibrations by finite differences. Its entropy is harmonic, at 1 bar, with softer modes raised to 50 cm⁻¹.", "species": [{"species": "MoO2Br2", "in_rev-vdW-DF2": {"spin": "singlet", "entropy_at_298_K_J_per_mol_K": 364, "wavenumbers_cm⁻¹_(imaginary_as_negative)": "78 149 184 200 255 347 368 969 993"}}, {"species": "Mo2O4Br4", "in_rev-vdW-DF2": {"spin": "singlet", "entropy_at_298_K_J_per_mol_K": 574, "wavenumbers_cm⁻¹_(imaginary_as_negative)": "13 21 28 32 52 56 78 81 130 185 190 196 208 210 251 263 346 353 365 377 943 944 989 991"}}]}, "notes_on_the_results": {"doubts": ["ωB97M-V's energy of MoO2Br2 → MoOBr2 + O is 30 kJ/mol below CCSD(T)'s 594 (both electronic), so the main value is unsure."]}, "run_times": ["search over shapes, conformers and spins, with the learned potential OrbMol-v2, 4 runs (4 to 10 atoms): 15 to 83 s each on 4 vCPUs (AMD EPYC, Intel Xeon).", "rev-vdW-DF2 relaxations and vibrations in plane waves, in the DFT code, 2 runs (5 to 10 atoms): 431 to 2,071 s each on 8 vCPUs (AMD EPYC).", "single points in four functionals in plane waves, in the DFT code, 6 runs (1 to 5 atoms): 57 to 257 s each on 8 vCPUs (AMD EPYC).", "single points in four functionals in plane waves, in the DFT code, in which at least one calculation stopped for want of memory, 2 runs (10 atoms): 83 to 89 s each on 8 vCPUs (AMD EPYC).", "single points in four functionals in plane waves, in the DFT code, 2 runs (10 atoms): 81 to 95 s each on 16 vCPUs (AMD EPYC).", "PBE0-D3(BJ) relaxations and vibrations, in the DFT code, 5 runs (1 to 5 atoms): 6 to 2,247 s each on 4 vCPUs (AMD EPYC).", "single points in four functionals, with PBE0's charges and bond orders, in the DFT code, 7 runs (1 to 5 atoms): 4 to 184 s each on 4 vCPUs (AMD EPYC).", "survey of the ways to fall apart, with the learned potential OrbMol-v2 (5 atoms): 18 s on 4 vCPUs (AMD EPYC).", "PBE0 single points without and with spin–orbit coupling, in the DFT code, 5 runs (1 to 5 atoms): 3 to 50 s each on 4 vCPUs (AMD EPYC).", "CCSD(T) in a triple-zeta basis, and MP2 in a quadruple-zeta one, in the DFT code (5 atoms): 33 s on 16 vCPUs (AMD EPYC).", "PBE0-D3(BJ) relaxations and vibrations, in the DFT code (10 atoms): 1,125 s on 8 vCPUs (AMD EPYC).", "single points in four functionals, with PBE0's charges and bond orders, in the DFT code (10 atoms): 152 s on 8 vCPUs (AMD EPYC).", "PBE0 single points without and with spin–orbit coupling, in the DFT code (10 atoms): 18 s on 8 vCPUs (AMD EPYC).", "CCSD(T) in a triple-zeta basis, and MP2 in a quadruple-zeta one, in the DFT code (10 atoms): 37 s on one H200.", "CCSD(T) in a triple-zeta basis, and MP2 in a quadruple-zeta one, in the DFT code, 2 runs (4 atoms): 105 to 197 s each on 8 vCPUs (AMD EPYC).", "CCSD(T) in a triple-zeta basis, and MP2 in a quadruple-zeta one, in the DFT code, 2 runs (1 atoms): 3 to 4 s each on 4 vCPUs (AMD EPYC)."]}